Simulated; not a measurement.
{"formula": "HfPd5Pt6", "space_group": "P2/m", "property": "orbital make-up of the electronic states", "method": {"name": "r²SCAN, with Löwdin's projections of the states", "program": "our DFT code", "known_error": "In our tests on 61 crystals, our DFT code and VASP agreed within 0.05 eV on a centre and 1 point on a share nine times in ten, but another choice of orbitals often changes a share by 10 to 60% of itself, and typically moves a centre by 0.1 eV, or by 0.3 for an early metal's d and 0.7 for a metal's p."}, "notes": ["Our DFT code projects the states on free atoms' orbitals, made orthogonal by Löwdin's method, and our own script averages over energy, so counts and shares are approximate.", "A shell's centre is the mean energy of the middle 80% of its filled states, over all its element's atoms, and its marks are the means around their 10% and 90% points. Its count includes its share of the bonds, so a formally empty shell has one too.", "Energies are from the Fermi level, and states are counted down to −12 eV, or −17 for Hf 5d. A shell may have gaps between its marks, so its centre is a mean and needn't be a level. Weight in a distant band can pull a mark far out, and the centre too.", "Densities of states are of both spins, and are converged to about 5%, except beside narrow peaks and in dips. Those at the Fermi level are averaged over about 0.1 eV, so beside a steep edge they take in its tail.", "The rest of the states lies in shells that aren't named, such as most elements' outer s, or in no orbital, as between the atoms. Most metals' empty p shells aren't projected on, so their neighbours' counts and shares take in part of that weight.", "These states are calculated without spin–orbit coupling, which would split Hf 5d and Pt 5d."], "values": {"filled_shells": {"Hf 5d": {"electrons_per_atom": 2.8, "centre_eV": -3.62, "lower_mark_eV": -5.9, "upper_mark_eV": -1.1}, "Pd 4d": {"electrons_per_atom": 9.3, "centre_eV": -2.78, "lower_mark_eV": -5.2, "upper_mark_eV": -0.6}, "Pt 5d": {"electrons_per_atom": 9.0, "centre_eV": -3.17, "lower_mark_eV": -5.4, "upper_mark_eV": -0.7}}, "states_at_the_fermi_level_per_eV_per_atom": 1.16, "mean_states_per_eV_per_atom_in_ranges_from_the_fermi_level": {"−1.5 to 0 eV": 1.36, "−0.3 to 0 eV": 1.42, "0 to 0.3 eV": 0.75, "0 to 1.5 eV": 0.45}, "shares_at_the_fermi_level_percent": {"Pt 5d": 52, "Pd 4d": 39, "Hf 5d": 1, "the rest": 7}, "states_at_the_fermi_level_per_eV_per_atom_of_its_element": {"Hf 5d": 0.18, "Pd 4d": 1.1, "Pt 5d": 1.21}}, "structure": {"cell": {"a": 4.858, "b": 5.575, "c": 6.829, "beta": 91}, "sites": [["Hf", "1a", 0, 0, 0], ["Pd", "1b", 0, 0.5, 0], ["Pd", "2m", 0.3336, 0, 0.3319], ["Pd", "2n", 0.3368, 0.5, 0.3302], ["Pt", "2j", 0.5, 0.2505, 0], ["Pt", "4o", 0.1643, 0.2502, 0.6674]], "relaxed_in": "r²SCAN", "starting_structure": "a calculated one from the Alexandria database"}, "ground_state": {"method": "r²SCAN", "program": "our DFT code", "energy_above_hull_meV_per_atom": 11, "magnetic_order": "none"}, "notes_on_the_results": {"notes": ["Within 1.5 eV of the Fermi level the density of states, per eV and atom and averaged over about 0.1 eV, is highest (1.57) at the lower end of that range. Within 1.5 eV of the Fermi level it is lowest (0.30) at +1.40 eV."]}, "run_times": {"this_property": ["Our DFT code, r²SCAN single point with density of states (12 atoms, 245 k-points, 1,680-point k-mesh for the density of states): 75 s on 16 vCPUs (AMD EPYC)."]}}